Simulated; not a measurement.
{"property": "capture of carriers at a defect's level", "host": "zinc-blende BAs", "formula": "BAs", "space_group": "F-43m", "defect": "Sc on a site of B", "symbol": "Sc_B", "level": "(+1/0)", "series": ["Capture at the levels of Sc_B in zinc-blende BAs", "Capture at the (+1/0) level of Sc_B in zinc-blende BAs, alone and with a neighbouring defect", "Capture at the (+1/0) level of defects on a site of B in zinc-blende BAs", "Capture at the (+1/0) level of Sc on a cation's site, in several hosts"], "method": "Every value is calculated by DFT, and not measured, in our plane-wave PAW DFT code. Each is under its method's name: the screened hybrid HSE06; DD-r²SCAN, which is r²SCAN with a share of 1/ε∞ = 0.107 of unscreened exact exchange; the middle-range hybrid HISS; or plain r²SCAN, whose gap is too narrow. The cell has 216 sites, on r²SCAN's lattice, with a shifted 2×2×2 k-mesh and smooth cutoffs centred on 300 eV (HSE06 and HISS) and 360 eV (DD-r²SCAN and r²SCAN). The defect's runs and the band edges take large frozen cores for As. Each charge's start came from a search of many sites, shapes and spins in r²SCAN and HSE06. HSE06 relaxed those starts. To find two states that a downhill path joins, one charge's structure is then given the other charge and relaxed. Each method relaxed both states at those spins, and followed each along the line through the minima, with closed shells kept unpolarised. Lower electronic states were searched for at both minima's structures, and not at the other points. The points take a looser SCF tolerance than the default, which moved a test's energy by under 0.2 meV. Where the carrier leaves its orbital on the defect, the difference of the two curves is extended as a straight line. Levels have Kumagai and Oba's correction (Phys. Rev. B 89, 195205), and count from that method's own band edges. The ions beyond the cell are added, as a second vibration that a point charge displaces, to the relaxation energies, Huang–Rhys factors, light, barriers and cross-sections. Cross-sections follow Alkauskas, Yan and Van de Walle (Phys. Rev. B 90, 075202), on each method's anharmonic curves. All take HSE06's electron–phonon coupling with the bands within 26 meV of the edge, uncorrected for the cell's charge, and a point charge's Sommerfeld factor at HSE06's harmonic mean mass. That analysis is by our own code. There is no spin–orbit coupling, dispersion term, vibrational entropy or narrowing of the gap by vibrations.", "lab_check": {"result": "This kind missed most of the marks that were set before it was compared with measurements. Only its levels passed. The figures are HSE06's, mostly for Si, Ge and GaN, and no gate oxide or silicon nitride was checked.", "levels": "Passed in HSE06 and DD-r²SCAN, and missed in the other two. 55 of 57 were found, and missed by 0.13 eV on average (10% of the gap), and by up to 0.67. DD-r²SCAN's missed by 0.13, HISS's by 0.18 and r²SCAN's by 0.28. Differences within a host missed by 0.14 eV, which is 90% of their mean size, though those over 0.2 eV had the right sign in 93% of pairs. The only three in oxides (Ga₂O₃ and ZnO) were all about 0.4 eV too shallow (34 to 71% of their depth). HSE06's gaps of GaN and AlN are 8% too narrow, and the other hybrids' 5 to 16% too wide. Oxides' gaps may be further off.", "relaxation_energies": "Missed. 20 were too large by 0.17 eV on average (53% of the measured mean), as an offset and not a factor, and the other hybrids' were larger still. In GaN about 0.07 eV of that comes from how the measured ones are defined. Changes within a host were good to 28%, and those over 0.1 eV had the right sign in 96% of pairs. Ten phonon energies were 37% too low, largely as they leave out the ions beyond the cell.", "light": "Missed. All 16 energies were too low, by 0.45 eV on average (17%; DD-r²SCAN's missed by 12% and HISS's by 11%) and by up to 1.3 in ZnO, though changes over 0.2 eV within a host all had the right sign. Ten widths in GaN were within 11% on average, but their order was unreliable.", "cross_sections": "Missed badly. 30 of 44 got a value. The 16 that release under three times their relaxation energy were off by a median factor of 10, and by up to 10⁵. The other 14 were off by a median factor of about 6,000, and by up to 10¹⁰ or more, nearly all too low, as were all 7 at attractive centres.", "barriers": "Missed. The cross-sections' own had a value for only 11, which missed by 0.02 eV on average, or as much as their size. Of the 16 classical barriers on the curves, 8 were under 0.1 eV, and the rest were 0.12 to 2.3 eV. So a high barrier or a small cross-section here doesn't show that the real capture is slow."}, "known_error": "A random sample, of 69 levels of 25 defects, was repeated in HSE06 in a cell about twice as large, at one k-point. In gaps over 2 eV the levels moved by 0.3% of the gap on average, the relaxation energies by 1.5% of their mean and the barriers by 5% of theirs. In narrower gaps those were 1.3%, 7% and 27%, the last mostly in a few cases. Cross-sections typically moved under twofold, but at worst by over 10⁵ (in Ge). By the later, fuller set of those repeats, about one in nine distances between the minima, and one in seven Huang–Rhys factors, moved by 10% or more. Searching 26 crossings in all coordinates changed their barriers by about 20% of their mean, and lowered 5 by over 0.1 eV. In a small cell, VASP's HSE06 repeated 172 sums of the two relaxation energies to 0.3% of their mean in the wider gaps, and to 0.5% in the narrower. In one more it ended in another electronic state, and was 55% higher. A barrier that rests on an extended curve is rough. Searching 47 defects again, with three times the random moves, found a state that was over 0.1 eV lower at 5 of their 154 stable charges (3%), all in oxides.", "definitions": "Q is the mass-weighted distance along the straight line from the higher charge's minimum (x = 0) to the lower's (x = 1). A charge's relaxation energy is its energy at the other's structure above its own minimum. Its phonon energy is from the cell's curvature along Q about that minimum, and its Huang–Rhys factor counts the phonons in its relaxation. A barrier on the curves is the least classical energy at which the two states meet, with the carrier at its band's edge. Tunnelling or a crossing off the line can make a real activation energy far lower, and a repulsive centre's field adds to it. Marcus's is (released − λ)²/4λ, for the mean relaxation energy λ, where the two are within twofold. A capture is inverted if it releases more than the final charge's relaxation energy. Light's energies are vertical ones, between the level and that band's edge. They're given where they lie in the gap and both charges keep the carrier on the defect, and don't show that it glows. A width is at half height, for a Gaussian. It takes one vibration along the line for all those in the cell, and so is narrower than they would give wherever soft and stiff ones both take part. A cross-section is for direct capture by many phonons alone, into one final structure, and is the coefficient over √(3kT/m), with the density-of-states mass. It leaves out capture through excited or hydrogen-like states, other vibrations, Auger capture and light, so a real one can be far larger. The carrier is taken to be in its band, though many oxides trap holes by themselves. A host's atom between the sites, with an empty site beside it, has sometimes just swung aside by about 1 Å, with its bonds whole. A small v is a vacancy.", "notes_with_values_in_HSE06_unless_they_name_another_method": ["Some of these results are doubtful; see the notes after them."], "band_gap_eV": {"HSE06": 1.83, "DD-r²SCAN": 1.88, "HISS": 2.15, "r²SCAN": 1.38}, "level_above_valence_band_eV": {"HSE06": 0.17, "DD-r²SCAN": 0.15, "HISS": 0.31, "r²SCAN": -0.06}, "distance_between_the_minima_u½Å": {"HSE06": 5.02, "DD-r²SCAN": 4.98, "HISS": 5.44, "r²SCAN": 4.58}, "longest_move_of_an_atom_Å": {"HSE06": 0.56, "DD-r²SCAN": 0.56, "HISS": 0.62, "r²SCAN": 0.52}, "states": [{"charge": 1, "net_spin_μB": 1, "structure_in_HSE06": "One Sc lies between the sites, with 3 B at 2.37 Å and 6 As at 2.43 to 2.76 Å. A 4-fold site of B is empty, 1.59 Å from the Sc.", "relaxation_is_a_rough_one_from_an_extended_curve_in": "HSE06, DD-r²SCAN, HISS and r²SCAN", "relaxation_energy_eV": {"HSE06": 0.44, "DD-r²SCAN": 0.4, "HISS": 0.61, "r²SCAN": 0.28}, "phonon_energy_meV": {"HSE06": 17, "DD-r²SCAN": 16, "HISS": 19, "r²SCAN": 15}, "Huang_Rhys_factor": {"HSE06": 26.0, "DD-r²SCAN": 24.0, "HISS": 33.0, "r²SCAN": 19.0}}, {"charge": 0, "net_spin_μB": 0, "structure_in_HSE06": "One Sc lies between the sites, with 7 As at 2.40 to 3.11 Å and 3 B at 2.67 Å. A 4-fold site of B is empty, 1.03 Å from the Sc.", "relaxation_energy_eV": {"HSE06": 0.41, "DD-r²SCAN": 0.42, "HISS": 0.45, "r²SCAN": 0.36}, "phonon_energy_meV": {"HSE06": 18, "DD-r²SCAN": 18, "HISS": 19, "r²SCAN": 18}, "Huang_Rhys_factor": {"HSE06": 22.0, "DD-r²SCAN": 23.0, "HISS": 24.0, "r²SCAN": 20.0}}], "electron_capture": {"reaction": "Sc_B(+1) + e⁻ → Sc_B(0)", "centre": "attractive", "energy_released_eV": {"HSE06": 1.66, "DD-r²SCAN": 1.73, "HISS": 1.84, "r²SCAN": 1.44}, "barrier_on_the_curves_eV": {"HSE06": "not found, as the level stops moving", "DD-r²SCAN": "not found, as the level stops moving", "HISS": "not found, as the level stops moving", "r²SCAN": "not found, as the level stops moving"}, "Marcus's_barrier_eV": {"HSE06": 0.9, "DD-r²SCAN": 1.08, "HISS": 0.8, "r²SCAN": 0.98}, "emitted_light_eV": {"HSE06": 1.25, "DD-r²SCAN": 1.32, "HISS": 1.38, "r²SCAN": 1.08}, "its_width_at_0_K_eV": {"HSE06": 0.09, "DD-r²SCAN": 0.1, "HISS": 0.1, "r²SCAN": 0.1}, "no_cross_section": "The curves give none."}, "hole_capture": {"reaction": "Sc_B(0) + h⁺ → Sc_B(+1)", "centre": "neutral", "energy_released_eV": {"HSE06": 0.17, "DD-r²SCAN": 0.15, "HISS": 0.31, "r²SCAN": -0.06}, "barrier_rests_on_an_extended_curve_in": "HSE06, DD-r²SCAN and HISS", "barrier_on_the_curves_eV": {"HSE06": 0.06, "DD-r²SCAN": 0.06, "HISS": 0.06, "r²SCAN": 0.14}, "Marcus's_barrier_eV": {"HSE06": 0.04, "DD-r²SCAN": 0.04, "HISS": 0.02, "r²SCAN": 0.12}, "absorbed_light_that_frees_the_carrier_eV": {"HSE06": 0.58, "DD-r²SCAN": 0.56, "HISS": 0.77, "r²SCAN": 0.3}, "direct_multiphonon_cross_section_at_300_K_cm²": {"HSE06": 4.3e-15, "DD-r²SCAN": 4.5e-15, "HISS": 5.8e-15, "r²SCAN": 9.5e-17}, "its_range_among_the_hybrids_in_decades": 0.1, "in_HSE06": {"coupling_eV_per_u½Å": 0.025, "coupling_taken_at": "Sc_B(+1)", "Sommerfeld_factor_at_300_K": 1.0, "coefficient_at_300_K_cm³_per_s": 7.3e-08, "cross_section_cm²": {"150 K": 8.7e-16, "450 K": 6.3e-15}, "its_activation_energy_near_300_K_eV": 0.04}}, "agreement_between_methods": {"the_level_lies": {"in the gap's lower half": "HSE06, DD-r²SCAN and HISS", "outside the gap": "r²SCAN"}, "the_electron's_capture_is": {"inverted": "HSE06, DD-r²SCAN, HISS and r²SCAN"}, "the_hole's_capture_is": {"not inverted": "HSE06, DD-r²SCAN, HISS and r²SCAN"}, "range_of_λ_among_the_hybrids_as_percent_of_its_mean": 27}, "atoms_in_HSE06": {"orbital_that_takes_the_carrier": "By Löwdin's projections at x = 0.4 and one k-point, which can make like atoms differ, it has 30% on As1 (mostly p), 5% on As2 (mostly p) and 5% on As4 (mostly p), and 11% on the half of the atoms that is furthest from the defect.", "bonds_and_near_distances_that_change_most_Å_from_+1_to_0": ["As1–Sc1 3.666 → 2.911", "As7–Sc1 2.762 → 3.105", "As6–Sc1 2.762 → 3.105", "As5–Sc1 2.762 → 3.105", "B1–Sc1 2.371 → 2.672", "B3–Sc1 2.371 → 2.672"], "columns": "atom | place at x = 0, in Å from the defect's middle | move to x = 1, in Å | moments at x = 0 and 1, in μB", "nearest_atoms": ["Sc1 | 0.46 0.46 -0.46 | -0.33 -0.33 0.33 | 0.01 0.00", "As1 | -1.66 -1.66 1.66 | 0.11 0.11 -0.11 | 0.38 0.00", "As2 | -1.92 0.80 -0.80 | -0.08 0.10 -0.10 | 0.04 0.00", "As3 | 0.80 -1.92 -0.80 | 0.10 -0.08 -0.10 | 0.04 0.00", "As4 | 0.80 0.80 1.92 | 0.10 0.10 0.08 | 0.04 0.00", "B1 | -0.53 1.98 -1.98 | 0.00 -0.02 0.02 | 0.02 0.00", "B2 | 1.98 -0.53 -1.98 | -0.02 0.00 0.02 | 0.02 0.00", "B3 | 1.98 1.98 0.53 | -0.02 -0.02 0.00 | 0.02 0.00", "As5 | 3.19 0.73 -0.73 | -0.06 -0.02 0.02 | 0.00 0.00", "As6 | 0.73 0.73 -3.19 | -0.02 -0.02 0.06 | 0.00 0.00", "As7 | 0.73 3.19 -0.73 | -0.02 -0.06 0.02 | 0.00 0.00"]}, "curves_in_HSE06": {"columns": "x | Q in u½Å | the cell's energy in eV above its own minimum, of Sc_B(+1) | of Sc_B(0). Brackets mark a point that the curve leaves out, as one charge's electrons are changing their state there or before it, and a dash one that wasn't obtained.", "points": ["-1.31 | -6.59 | 2.581 | (2.986)", "-1.00 | -5.00 | 1.408 | (1.853)", "-0.70 | -3.51 | 0.627 | 1.132", "-0.47 | -2.35 | 0.251 | 0.779", "0.00 | 0.00 | 0.000 | 0.404", "0.20 | 1.00 | 0.028 | 0.301", "0.40 | 2.01 | 0.093 | 0.202", "0.60 | 3.01 | 0.180 | 0.108", "0.80 | 4.02 | (0.283) | 0.033", "1.00 | 5.02 | (0.370) | 0.000", "1.43 | 7.21 | (0.683) | 0.274", "1.61 | 8.10 | – | 0.644", "1.83 | 9.21 | – | 1.467", "2.02 | 10.17 | – | 2.681"]}, "host_crystal": {"primitive_cell_Å": ["2.3922 -2.3922 0.0000", "-2.3922 0.0000 -2.3922", "2.3922 2.3922 0.0000"], "supercell_matrix": [[-3, 0, 3], [-3, 0, -3], [-3, -6, -3]], "nearest_image_Å": 14.4, "means_over_directions_in_r²SCAN": {"optical_permittivity": 9.33, "static_permittivity": 9.39, "mean_longitudinal_optical_phonon_meV": 87}, "masses_of_one_band_and_valley_in_HSE06": {"electron": {"density_of_states": 0.35, "harmonic_mean": 0.28}, "hole": {"density_of_states": 0.47, "harmonic_mean": 0.22}}}, "notes_on_the_results": {"notes_with_values_in_HSE06_unless_they_name_another_method": ["In Sc_B(+1), Sc has left its site.", "In Sc_B(0), Sc has left its site.", "In HSE06, DD-r²SCAN, HISS and r²SCAN the level stops moving along the line before it reaches the conduction band. An excited state, which an extended curve may follow, or other motions could still take it there, so this doesn't show that electrons are captured slowly.", "In HISS an atom moves by over 0.6 Å, so one straight vibration describes the change only roughly.", "In r²SCAN the level lies outside the gap, so one of the two charges would give up its carrier to a band."]}, "run_times": ["HSE06 relaxation and search for lower electronic states in our DFT code, 3 runs (216 atoms): 27 to 38 s each on one H100.", "HSE06 in our DFT code: both charges' relaxations, the points of both curves, and the searches for lower electronic states (216 atoms): 256 s on one H100.", "HSE06 relaxation of the perfect supercell, and band edges in the primitive cell, in our DFT code (216 atoms): 12 s on one H200.", "HSE06 electron–phonon couplings with the band edges in our DFT code (216 atoms): 167 s on one H100.", "DD-r²SCAN in our DFT code: both charges' relaxations, the points of both curves, and the searches for lower electronic states (216 atoms): 331 s on one H100.", "DD-r²SCAN relaxation of the perfect supercell, and band edges in the primitive cell, in our DFT code (216 atoms): 22 s on one H200.", "HISS in our DFT code: both charges' relaxations, the points of both curves, and the searches for lower electronic states (216 atoms): 286 s on one H100.", "HISS relaxation of the perfect supercell, and band edges in the primitive cell, in our DFT code (216 atoms): 29 s on one H200.", "r²SCAN in our DFT code: both charges' relaxations, the points of both curves, and the searches for lower electronic states (216 atoms): 1,469 s on 32 vCPUs (AMD EPYC 9755).", "r²SCAN relaxation of the perfect supercell, and band edges in the primitive cell, in our DFT code (216 atoms): 34 s on 32 vCPUs (AMD EPYC)."]}